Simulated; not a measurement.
{"formula": "YAl6Si18O2N30", "space_group": "P1", "property": "orbital make-up of the electronic states", "method": {"name": "r²SCAN, with Löwdin's projections of the states", "program": "our DFT code", "known_error": "In our tests on 61 crystals, our DFT code and VASP agreed within 0.05 eV on a centre and 1 point on a share nine times in ten, but another choice of orbitals often changes a share by 10 to 60% of itself, and typically moves a centre by 0.1 eV, or by 0.3 for an early metal's d and 0.7 for a metal's p."}, "notes": ["Our DFT code projects the states on free atoms' orbitals, made orthogonal by Löwdin's method, and our own script averages over energy, so counts and shares are approximate.", "A shell's centre is the mean energy of the middle 80% of its filled states, over all its element's atoms, and its marks are the means around their 10% and 90% points. Its count includes its share of the bonds, so a formally empty shell has one too.", "What a shell has below the lowest energy that is counted, as in the 2s bands of N, O and F, is left out, so its count can be short.", "Energies are from the valence-band top, and states are counted down to −12 eV. A shell may have gaps between its marks, so its centre is a mean and needn't be a level. Weight in a distant band can pull a mark far out, and the centre too.", "The shares of the highest filled and the lowest empty state are means over any states that are degenerate with them. Those within 0.3 eV can differ, since a flatter band nearby can outweigh that state.", "The rest of the states lies in shells that aren't named, such as most elements' outer s, or in no orbital, as between the atoms. Most metals' empty p shells aren't projected on, so their neighbours' counts and shares take in part of that weight.", "The d shell of Y is wide enough to take in part of the neighbours' states, so its weight in the filled states can be too high.", "The remaining notes are on the crystal's structure and ground state.", "r²SCAN can choose the wrong magnetic order, or give one to a crystal that really has none."], "caution": "The crystal's structure or ground state is in some doubt; see the notes after the results.", "values": {"filled_shells": {"Y 4d": {"electrons_per_atom": 1.3, "centre_eV": -3.36, "lower_mark_eV": -7.0, "upper_mark_eV": -1.3}, "Al 3p": {"electrons_per_atom": 0.8, "centre_eV": -3.99, "lower_mark_eV": -6.9, "upper_mark_eV": -1.7}, "Si 3p": {"electrons_per_atom": 1.1, "centre_eV": -5.17, "lower_mark_eV": -7.7, "upper_mark_eV": -2.5}, "O 2p": {"electrons_per_atom": 5.1, "centre_eV": -5.69, "lower_mark_eV": -8.8, "upper_mark_eV": -3.1}, "N 2p": {"electrons_per_atom": 4.6, "centre_eV": -3.6, "lower_mark_eV": -7.4, "upper_mark_eV": -0.9}}, "shares_within_0.3_eV_of_the_valence_band_top_percent": {"N 2p": 92, "Si 3p": 3, "Al 3p": 1, "the rest": 4}, "shares_within_0.3_eV_of_the_conduction_band_bottom_percent": {"N 2p": 91, "Si 3p": 4, "Al 3p": 1, "the rest": 4}, "shares_of_the_highest_filled_state_percent": {"N 2p": 92, "Si 3p": 3, "Al 3p": 1, "the rest": 3}, "shares_of_the_lowest_empty_state_percent": {"N 2p": 90, "Si 3p": 4, "Al 3p": 1, "the rest": 4}}, "structure": {"cell": {"a": 7.883, "b": 7.881, "c": 11.339, "alpha": 89.58, "beta": 89.95, "gamma": 60.38}, "sites": [["Y", "1a", 0.0011, -0.001, 0.0013], ["Al", "1a", 0.0971, 0.7656, 0.7327], ["Al", "1a", 0.1846, 0.5798, 0.9859], ["Al", "1a", 0.4154, 0.7617, 0.8794], ["Al", "1a", 0.5085, 0.5881, 0.1375], ["Al", "1a", 0.7562, 0.8449, 0.8818], ["Al", "1a", 0.7562, 0.8422, 0.3888], ["Si", "1a", 0.1068, 0.7504, 0.2464], ["Si", "1a", 0.1447, 0.1191, 0.7361], ["Si", "1a", 0.1603, 0.1072, 0.2423], ["Si", "1a", 0.1774, 0.5883, 0.4878], ["Si", "1a", 0.2384, 0.1922, 0.491], ["Si", "1a", 0.2468, 0.1922, 0.9874], ["Si", "1a", 0.4174, 0.7634, 0.3813], ["Si", "1a", 0.5091, 0.5883, 0.6376], ["Si", "1a", 0.5757, 0.9409, 0.6354], ["Si", "1a", 0.5856, 0.2452, 0.9892], ["Si", "1a", 0.5873, 0.2427, 0.4887], ["Si", "1a", 0.5885, 0.9358, 0.135], ["Si", "1a", 0.7467, 0.1626, 0.2396], ["Si", "1a", 0.7498, 0.1645, 0.7322], ["Si", "1a", 0.8352, 0.4171, 0.3845], ["Si", "1a", 0.8429, 0.4227, 0.8842], ["Si", "1a", 0.9208, 0.5147, 0.63], ["Si", "1a", 0.9311, 0.5119, 0.1378], ["O", "1a", 0.3409, 0.6881, 0.0126], ["O", "1a", 0.3581, 0.6689, 0.506], ["N", "1a", 0.0055, 0.0072, 0.2095], ["N", "1a", 0.0162, 0.7559, 0.8837], ["N", "1a", 0.0244, 0.7224, 0.3785], ["N", "1a", 0.0558, 0.6282, 0.6171], ["N", "1a", 0.0648, 0.6309, 0.1332], ["N", "1a", 0.2487, 0.0347, 0.88], ["N", "1a", 0.2785, 0.0199, 0.3787], ["N", "1a", 0.3185, 0.0711, 0.6267], ["N", "1a", 0.3252, 0.0616, 0.1232], ["N", "1a", 0.3372, 0.3452, 0.4615], ["N", "1a", 0.3473, 0.6843, 0.2633], ["N", "1a", 0.3504, 0.3296, 0.9543], ["N", "1a", 0.358, 0.6762, 0.7488], ["N", "1a", 0.6241, 0.3392, 0.62], ["N", "1a", 0.6424, 0.3205, 0.1195], ["N", "1a", 0.6535, 0.0051, 0.5122], ["N", "1a", 0.6594, 0.0076, 0.7537], ["N", "1a", 0.6651, 0.6635, 0.3833], ["N", "1a", 0.6662, -0.0005, 0.2562], ["N", "1a", 0.6676, 0.6829, 0.6333], ["N", "1a", 0.679, 0.0001, 0.0142], ["N", "1a", 0.6771, 0.663, 0.8968], ["N", "1a", 0.6821, 0.6824, 0.1298], ["N", "1a", 0.7181, 0.2786, 0.3743], ["N", "1a", 0.7349, 0.2695, 0.8789], ["N", "1a", 0.9848, 0.3543, 0.2578], ["N", "1a", 0.9808, 0.3705, 0.7569], ["N", "1a", 0.9876, 0.3609, 0.5057], ["N", "1a", 0.9933, 0.0304, 0.7043], ["N", "1a", 0.9963, 0.3568, 0.0104]], "relaxed_in": "r²SCAN", "starting_structure": "a calculated one from the Materials Project"}, "ground_state": {"method": "r²SCAN", "program": "our DFT code", "energy_above_hull_meV_per_atom": 101, "magnetic_order": "antiferromagnetic"}, "notes_on_the_results": {"notes": ["The remaining notes are on the crystal's structure and ground state.", "In r²SCAN, a gap as narrow as this crystal's is often half the real one, or less."]}, "run_times": {"this_property": ["Our DFT code, r²SCAN single point with density of states (114 atoms, 75 k-points, 192-point k-mesh for the density of states, spin-polarised): 47 min on 32 vCPUs (AMD EPYC)."]}}